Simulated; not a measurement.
{"formula": "CoBr2", "space_group": "P-3m1", "property": "relaxed structure and ground state", "method": {"name": "PBE+U (U = 3.32 eV on Co)", "program": "dft", "in_general": "The crystal is relaxed with density functional theory in a plane-wave PAW code, using PBE+U, with spin. That is PBE, a GGA functional, with Dudarev's U of 2.4 eV on V, 2.8 eV on Cr, 3.9 eV on Mn, 3.5 eV on Fe, 3.32 eV on Co, 6.2 eV on Ni, 4.38 eV on Mo and 6.2 eV on W. DFT starts from a learned potential's guess (PET-MAD or PET-OMat) where that lies near the starting structure, and from the starting structure too where the guess goes far. A few collinear magnetic orders are tried wherever a moment survives, and the relaxation keeps the starting symmetry unless such an order, or an order of the orbitals, lowers it. All this is at 0 K, for perfectly ordered crystals, without zero-point energy, spin–orbit coupling or long-range dispersion forces. Each U acts on the metal's d orbitals, made orthogonal to its neighbours' orbitals. The values are those that Wang et al. use (2021, Sci. Rep. 11, 15496), but we refitted V's, Cr's and Fe's to measured enthalpies, since theirs act on other orbitals and are too strong on these. With a U the d electrons can settle in several states, so the DFT code searches for the lowest within the cell. Where its orbitals have less symmetry than the crystal, the atoms are free to follow.", "caveats": ["The reference energies of O₂, F₂, Cl₂ and each metal with a U, and most values of U, were fitted to measured formation enthalpies, which may have included this crystal's."]}, "caution": "Some of these results are doubtful; see the notes after them.", "structure": {"cell": {"a": 3.804, "c": 7.127}, "sites": [["Co", "1a", 0, 0, 0], ["Br", "2d", "1/3", "2/3", 0.2009]], "relaxed_in": "PBE+U (U = 3.32 eV on Co)", "starting_structure": "a calculated one from the Materials Project", "before_relaxation": {"space_group": "P-3m1", "cell": {"a": 3.743, "c": 6.413}, "sites": [["Co", "1a", 0, 0, 0], ["Br", "2d", "1/3", "2/3", 0.222]]}}, "values": {"volume_Å3_per_atom": 29.78, "density_g_per_cm3": 4.07, "formation_energy_eV_per_atom": -0.563, "band_gap_eV": 2.28, "least_direct_gap_eV": 2.3, "magnetic_order": "antiferromagnetic", "net_spin_moment_μB_per_formula_unit": 0.0, "largest_atomic_spin_moment_μB": 2.61}, "measured": ["Measured at an unlisted temperature: a = 3.728 Å and c = 6.169 Å (Wilkinson et al., Physical Review, 1959; COD 9016149). The relaxed volume is 20.3% larger. Only the cell is compared, since that entry's coordinates are uncertain."], "notes_on_the_results": {"notes": ["Relaxed CoBr₂: space group P-3m1, 3 atoms in the primitive cell, 29.78 Å³ per atom, 4.07 g/cm³", "Neighbours: Co has 6 Br at 2.62 Å [CoBr₆ octahedron, angles 87 to 93°]. Br has 3 Co at 2.62 Å. The shortest Co–Co distance is 3.80 Å.", "The strongest bonds, judged by their lengths, form layers, and the shortest contact between those is Br–Br at 4.80 Å.", "Formation energy: −0.563 eV per atom, from Co's fitted energy and solid Br₂ (space group Cmce).", "Magnetism: antiferromagnetic, with no net moment. Spins are opposed in 2/3 of the Co–Co pairs at 3.80 Å. The moments within atomic spheres, whose radii are about 0.4 of each atom's shortest bond and so grow with it, are Co ±2.61, Br ±0.04 μB.", "This is the lowest state found from 11 collinear starts. On the structure relaxed from parallel spins, rougher runs with fewer k-points give the states these energies in meV per Co, by the share of Co–Co pairs that are opposed: this order (2/3 at 3.80 Å, 1/3 at 6.59 Å and all at 7.13 Å), −1.2; 2/3 at 3.80 Å, 1/3 at 6.59 Å and none at 7.13 Å, −1.2; none at 3.80 Å, none at 6.59 Å and all at 7.13 Å, −0.4; parallel, 0. With each relaxed and with the full k-points, this state lies 1.3 meV per Co below parallel spins. The list leaves out further states, from +1.5 up.", "Occupations of the d shells' natural orbitals, out of 1 for each spin, with U = 3.32 eV on Co: Co, majority 1.00 × 5 and minority 0.99 × 2, 0.18, 0.17, 0.03.", "These electrons may settle in several states, and this is the lowest that a search found in this cell.", "Band gap (PBE+U): 2.28 eV, indirect. The least direct gap is 2.30 eV. That is in the zone of the magnetic cell, which is 4 times as large as the crystal's primitive cell and folds its bands."]}, "run_times": {"this_calculation": ["PBE+U single point, 29 runs: from 3 s (3 atoms, 144 k-points, spin-polarised) to 26 s (12 atoms, 48 k-points, spin-polarised, light settings) on 4 vCPUs, summing to 3.9 min.", "PBE+U search for the lowest filling of the orbitals, 4 runs (spin-polarised, light settings): from 3 s (3 atoms, 36 k-points) to 24 s (3 atoms, 30 k-points) on 4 vCPUs, summing to 42 s.", "PBE+U relaxation, 7 runs (spin-polarised): from 17 s (6 atoms, 72 k-points, 2 steps) to 2.9 min (3 atoms, 243 k-points, 26 steps) on 4 vCPUs, summing to 7.9 min.", "PBE+U relaxation, 2 runs (spin-polarised): 31 s (6 atoms, 288 k-points, 7 steps) and 51 s (12 atoms, 144 k-points, 5 steps) on 16 vCPUs (Intel Xeon).", "PBE+U single point with band energies, 2 runs (12 atoms, 144 k-points, spin-polarised): 8 s (bands at 45 k-points) and 49 s (bands at 67 k-points) on 16 vCPUs.", "Together these used 87 vCPU-minutes."]}}